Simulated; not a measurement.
{"formula": "Zr12RhIn3", "space_group": "P4/mmm", "property": "electric field gradients and quadrupole couplings", "method": {"name": "r²SCAN", "program": "dft", "known_error": "In our tests on 74 crystals, 83 quadrupole couplings of various elements lay typically 10% from the measured ones, and within 25% four times in five, though small ones can be far off."}, "notes": ["The gradients are for atoms at rest. Vzz is the tensor's principal value of largest size. A coupling is the size of eQVzz/h, for the isotope's tabulated quadrupole moment Q (Stone, IAEA, INDC(NDS)-0833, 2021). A site's number counts its element's sites in the structure's order.", "Spin–orbit coupling is left out, which can move the gradients at and beside In. In our tests it moved some heavy elements' by next to nothing, and Bi's in Bi₂Se₃ by over half."], "caution": "Some of these results are doubtful; see the notes after them.", "values": {"sites": {"Zr1": {"Vzz_1e21_V_per_m2": 5.9, "asymmetry": 0.0, "isotope": "91Zr", "quadrupole_coupling_size_MHz": 25.1, "highest_NQR_line_MHz": 7.53}, "Zr2": {"Vzz_1e21_V_per_m2": -1.56, "asymmetry": 0.0, "isotope": "91Zr", "quadrupole_coupling_size_MHz": 6.65, "highest_NQR_line_MHz": 2.0}, "Zr3": {"Vzz_1e21_V_per_m2": -3.78, "asymmetry": 0.0, "isotope": "91Zr", "quadrupole_coupling_size_MHz": 16.1, "highest_NQR_line_MHz": 4.83}, "Zr4": {"Vzz_1e21_V_per_m2": 2.44, "asymmetry": 0.67, "isotope": "91Zr", "quadrupole_coupling_size_MHz": 10.4, "highest_NQR_line_MHz": 2.9}, "Zr5": {"Vzz_1e21_V_per_m2": -1.8, "asymmetry": 0.26, "isotope": "91Zr", "quadrupole_coupling_size_MHz": 7.67, "highest_NQR_line_MHz": 2.27}, "Rh": {"Vzz_1e21_V_per_m2": 3.15, "asymmetry": 0.0}, "In1": {"Vzz_1e21_V_per_m2": -0.87, "asymmetry": 0.0, "Vzz_axis": "along c", "isotope": "115In", "quadrupole_coupling_size_MHz": 16.2, "highest_NQR_line_MHz": 2.7}, "In2": {"Vzz_1e21_V_per_m2": 0.38, "asymmetry": 0.0, "Vzz_axis": "along c", "isotope": "115In", "quadrupole_coupling_size_MHz": 7.09, "highest_NQR_line_MHz": 1.18}}}, "structure": {"cell": {"a": 4.497, "c": 17.205}, "sites": [["Zr", "1a", 0, 0, 0], ["Zr", "1b", 0, 0, 0.5], ["Zr", "2g", 0, 0, 0.2405], ["Zr", "4i", 0, 0.5, 0.1115], ["Zr", "4i", 0, 0.5, 0.3719], ["Rh", "1c", 0.5, 0.5, 0], ["In", "1d", 0.5, 0.5, 0.5], ["In", "2h", 0.5, 0.5, 0.242]], "relaxed_in": "r²SCAN", "starting_structure": "a calculated one from the Alexandria database"}, "ground_state": {"method": "r²SCAN", "program": "dft", "energy_above_hull_meV_per_atom": 73, "magnetic_order": "none"}, "notes_on_the_results": {"notes": ["At In2, a coarser mesh of k-points changes the gradient by 9%.", "By Löwdin's projections, In1's p orbital along the axis of Vzz holds 0.90 electrons, and the two across it 0.89 each on average; In2's p orbital along the axis of Vzz holds 0.91 electrons, and the two across it 0.91 each on average. These counts move charge from anions to cations, so they compare only between sites with like neighbours, and to about 0.03 electron. In our tests an imbalance of under 0.2 electron followed the gradient poorly.", "At Zr1, Zr2, Zr3, Zr4, Zr5 and Rh, a coarser mesh of k-points may change the gradient by up to a quarter, or by 0.04 × 10²¹ V/m² where it is small."]}, "run_times": {"this_property": ["r²SCAN single point with electric field gradients (16 atoms, 588 k-points): 20 s on 16 vCPUs (AMD EPYC).", "r²SCAN single point with electric field gradients (16 atoms, 256 k-points): 61 s on 4 vCPUs (Intel Xeon).", "r²SCAN single point (16 atoms, 256 k-points): 72 s on 4 vCPUs (Intel Xeon).", "Together these used 14 vCPU-minutes."]}}